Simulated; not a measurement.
{"formula": "Cu3AsO4", "space_group": "P-43m", "property": "effective masses", "method": {"name": "HSE06 with spin–orbit coupling and without phonons, as the bare bands' conductivity masses, averaged over each edge's carriers at 300 K", "program": "dft", "known_error": "We have no test on bands so narrow or on so narrow a gap, and in our tests on 15 crystals without moments and with gaps over 1 eV, HSE06's electron masses were typically 10% from the measured ones, while holes' are less sure."}, "notes": ["The remaining notes are on the crystal's structure and ground state.", "r²SCAN binds monovalent Cu in oxides too weakly against divalent Cu and the metal, by about 0.1 eV for each Cu atom in our test against measurement. So it makes Cu₂O unstable against CuO and Cu, though the real one is stable.", "r²SCAN puts Cu's and Ag's filled d levels too high, so such a compound's gap is typically 0.8 to 1.5 eV too narrow, and can close."], "caution": "Some of these results are doubtful; see the notes after them.", "structure": {"cell": {"a": 4.577}, "sites": [["Cu", "3c", 0, 0.5, 0.5], ["As", "1a", 0, 0, 0], ["O", "4e", 0.2167, 0.2167, 0.2167]], "relaxed_in": "r²SCAN", "starting_structure": "a calculated one from the Open Quantum Materials Database"}, "values": {"electron_mass_mₑ": 0.36, "electron_density_of_states_mass_mₑ": 0.35, "effective_density_of_conduction_states_at_300_K_per_cm3": 5.2e+18, "hole_mass_mₑ": 3.0, "hole_density_of_states_mass_mₑ": 6.0, "effective_density_of_valence_states_at_300_K_per_cm3": 3.7e+20}, "ground_state": {"method": "r²SCAN", "program": "dft", "energy_above_hull_meV_per_atom": 161, "magnetic_order": "none"}, "notes_on_the_results": {"notes": ["Electrons at 300 K, from the DFT code's levels in HSE06, with spin–orbit coupling. The sums are on a k-mesh of 21,952 points, which is filled where there are carriers. HSE06's levels were found at 15 distinct points, and give a gap of 0.36 eV. The electrons lie in one valley at Γ.", "Over all their valleys, the conductivity mass is 0.36 mₑ in all directions. The density-of-states mass is 0.35 mₑ, and so the complexity factor is 1.0, which is that mass over the conductivity mass's harmonic mean in all three directions, both unrounded, to the power 3/2. Among the calculated states within 0.1 eV of the edge, the next band lies at least 4.36 eV higher at the same wavevector.", "Holes at 300 K, from the DFT code's levels in HSE06, with spin–orbit coupling. The sums are on a k-mesh of 1,000 points, which is filled where there are carriers. HSE06's levels were found at 35 distinct points, and give a gap of 0.36 eV. The holes lie in three valleys at M.", "Over all their valleys, the conductivity mass is 3.01 mₑ in all directions. The density-of-states mass is 6.01 mₑ, and so the complexity factor is 2.8, which is that mass over the conductivity mass's harmonic mean in all three directions, both unrounded, to the power 3/2. Among the calculated states within 0.1 eV of the edge, the next band lies at least 0.35 eV lower at the same wavevector.", "Real carriers in bands so narrow often hop as small polarons, which are left out."]}, "run_times": {"this_property": ["HSE06 single point, 2 runs (8 atoms, 256 k-points): 10 to 14 s each on 16 vCPUs (AMD EPYC).", "HSE06 single point with band energies (8 atoms, 256 k-points, bands at 2 k-points): 87 s on 16 vCPUs (Intel Xeon).", "r²SCAN single point with band energies, 2 runs (8 atoms, 54 k-points): 5 s (bands at 29 k-points) and 10 s (bands at 28 k-points) on 4 vCPUs.", "HSE06+SOC single point with band energies, 12 runs (8 atoms, 5×5×5 k-mesh): from 78 s (bands at 1 k-point) to 7.6 min (bands at 14 k-points) on 16 vCPUs, summing to 38 min.", "Together these used 11 vCPU-hours."]}}